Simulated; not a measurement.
{"property": "formation energy and charge levels of a defect in a 2D semiconductor or insulator", "host": "monolayer GaSe (GaSe type)", "formula": "GaSe", "defect": "In on a site of Se", "symbol": "In_Se", "series": ["Atoms on a site of Se, in monolayer GaSe, with what is put in changing", "Monolayers with In on the site of an anion, with the host changing"], "method": "Plane-wave PAW DFT in our DFT code, on a free-standing monolayer that repeats only in its plane, with no symmetry and no vibrations. r²SCAN+rVV10 made 80 rough relaxations in a cell of 48 sites at one k-point, from different sites, remade bonds, random moves and net spins, and from the lowest neutral shapes among 120 relaxations in a learned potential. The search had no starts from the learned potential PET-MAD. In 3,051 other cases its starts gave a neutral form over 0.1 eV (4% of a typical gap) below the other first starts' in 1.0%, and such a form of another defect in 2.4%. That test covered only neutral states. r²SCAN+rVV10 relaxed the lowest few at each charge in the main cell of 144 sites at Γ, and HSE06, which has no dispersion here, relaxed the lowest few of those, and each charge's shape at the next. r²SCAN+rVV10 also tried HSE06's lowest. rev-vdW-DF2 relaxed only r²SCAN+rVV10's lowest, or failing that HSE06's. Each of these three functionals has its own lattice, which is held. Forces were brought under 0.025 eV/Å. The charges from −2 to +2 were tried. The screened hybrid is a single point on HSE06's structure. It is r²SCAN with a share of exact exchange that follows the sheet's calculated screening, from 13% at short range to 100% at long range. Spin–orbit coupling is only in the values that name it, which are single points with any moment along the normal. Each listed charge's lowest state in the main cell was tested by our DFT code's search for lower electronic states. A charged cell is corrected to a lone defect by our own form of the dielectric-slab correction (after Komsa and others, Phys. Rev. X 4, 031044), with r²SCAN+rVV10's static polarisabilities and the far atoms' potentials.", "lab_check_and_known_error": "This kind missed its lab check for levels, sites and ionisation energies, and passed it for the type of doping. The levels were measured by tunnelling in Mo and W dichalcogenides on substrates, while these sheets are free, and are themselves uncertain by 0.1 to 0.35 eV. With spin–orbit shifts added, HSE06's one-electron levels missed 21 measured depths by 0.30 eV on average (14% of the gap, against a mark of 10%), mostly by being shallower, and ordered 87% of clearly different pairs rightly. Its charge transition levels missed 12 by 0.29 eV (15%), the screened hybrid's by 0.27 (14%), and both ordered only 55% rightly. HSE06 had the measured type of doping in 24 of 26 cases, and the site, shape or spin in 10 of 14, some of them measured on thicker crystals, and two hosts' ionisation energies missed by 3% on average. Before doubtful measurements were set aside those were 25 of 29, 10 of 15 and, for three hosts, 6%. No formation energy was checked against a measurement. In r²SCAN+rVV10, and mostly in Mo and W dichalcogenides, a cell about twice as large moved formation energies and levels by 0.02 eV on average (under 1% of the mean energy or gap), though a shallow carrier's can move by 0.2. In that functional VASP repeated 49 formation energies to 0.02 eV on average (0.7% of their mean size), and 99 levels to under 0.01 eV (0.3% of the gap). In 59 cases from across this kind, a search with three times the starts found an HSE06 state that was over 0.1 eV lower (4% of a typical gap) at 10 of 195 charges, by up to 0.85 eV, though at none in a Mo or W dichalcogenide.", "definitions": "A defect counts as named while its guests stay near their sites and no other atom leaves its own by most of a bond. Other defects of the same atoms, such as swaps, weren't searched in full. Charge transition levels are thermodynamic, between the lowest shapes and spins found at each charge, and include the weakly screened energy of charging a sheet in vacuum. Of the band gaps, only the screened hybrid's and G₀W₀'s have that energy too, so a level just beyond another method's edge (a negative depth) can be inside a free sheet's gap. The screened hybrid's depths can be a few tenths of an eV too large, as its gap is mostly wider than G₀W₀'s and lacks spin–orbit coupling. A substrate or a dielectric would narrow the gap, and make donors and acceptors shallower. A carrier spreads over the cell if its mean weight on the outer half of the atoms is over 60% of that on all. A charge that is only such a carrier isn't counted, and a method that doesn't hold a charge has no value for its levels. A defect that is positive at mid-gap acts as a donor, and one that is negative as an acceptor, while a neutral one may still be a deep trap. There two charges are given where a level lies within 0.1 eV, and a neutral defect's spread carrier counts as given up. The screening length is 2π times the in-plane polarisability. One-electron levels are Kohn–Sham eigenvalues above that method's valence band, aligned by the far atoms with no charge correction. They're among the ten bands on either side of the last filled one, less those that spread over the cell. Without spin or spin–orbit coupling each holds two electrons. HSE06's solid reservoirs have r²SCAN+rVV10's cells, which are scaled to its own minimum unless they hold layers, chains or molecules. In a limit that is rich in one of the host's elements, the monolayer sets the other's, and no further compound is considered. A method in which the monolayer is unstable against its elements has no such limits. Heights count from the bent sheet, and nearest atoms are in Å from the defect's middle, with z along the normal. Moments are Hirshfeld's. A small v is a vacancy.", "notes": ["In_Se(-1) is counted, in r²SCAN+rVV10 and the runs that start from it, with another shape. There: One In lies 1.22 Å outwards and 0.37 Å sideways from a site of Se, with 3 Ga at 2.97 and 3.00 (×2) Å. Of the host's atoms, these have drawn together: Ga–Ga from 3.75 to 2.71 Å and Ga–Ga from 3.75 to 2.72 Å.", "In the screened hybrid the charge -2 is stable over less than 0.15 eV, which is within the method's error."], "host_values": {"lattice_constants_Å": {"HSE06": [3.776], "r²SCAN+rVV10": [3.751], "rev-vdW-DF2": [3.793]}, "bonds_in_HSE06_Å": {"Ga–Ga": [2.46], "Ga–Se": [2.47]}, "band_gap_eV": {"HSE06": 2.85, "screened hybrid": 3.74, "r²SCAN+rVV10": 2.59, "rev-vdW-DF2": 1.86, "r²SCAN+rVV10 with spin–orbit coupling": 2.57, "G₀W₀ from r²SCAN, on HSE06's structure": 3.68}, "valence_band_from_the_vacuum_eV": {"HSE06": -6.31, "screened hybrid": -6.79, "r²SCAN+rVV10": -6.08, "rev-vdW-DF2": -6.02, "r²SCAN+rVV10 with spin–orbit coupling": -6.06}, "static_screening_length_in_r²SCAN+rVV10_Å": 37.5, "carriers_trapped_by_the_perfect_sheet": {"about": "In the same cells and methods, the sheet with no defect was searched for a pair of holes or of electrons that traps itself, from joined atoms and broken bonds, and in HSE06 for a single carrier, from a few distortions. A positive depth means that they are lower trapped than in the band, and a negative one that the state is metastable. No barrier to trapping was calculated, and none of this was checked against a measurement.", "states": [{"carriers": "two electrons", "structure_in_HSE06": "One Ga lies 0.44 Å inwards and 0.91 Å sideways from a site of Ga, with 2 Ga at 2.42 and 2.65 Å and 2 Se at 2.49 Å. From it, that site's other neighbours are 1 Se at 3.48 Å. One Ga lies 0.45 Å inwards and 0.92 Å sideways from a site of Ga, with 2 Ga at 2.42 and 2.65 Å and 2 Se at 2.48 and 2.50 Å. From it, that site's other neighbours are 1 Se at 3.50 Å. Those two sites are 4.51 Å apart.", "transition": "(0/-2)", "below_the_conduction_band_eV": {"HSE06": -0.55, "screened hybrid": -0.11, "r²SCAN+rVV10": -0.57}}, {"carriers": "a hole", "structure_in_HSE06": "No bond is made or broken. The largest moment is 0.08 μB, on Se.", "transition": "(+1/0)", "above_the_valence_band_eV": {"HSE06": -0.27, "screened hybrid": 0.17}}, {"carriers": "two holes", "structure_in_HSE06": "Of the host's atoms, these have drawn apart: Ga–Ga from 2.46 to 4.26 Å.", "transition": "(+2/0)", "above_the_valence_band_eV": {"HSE06": -0.57, "screened hybrid": -0.21, "r²SCAN+rVV10": -0.91}}]}, "formation_energy_eV_per_formula_unit": {"HSE06": -1.42, "r²SCAN+rVV10": -1.26, "rev-vdW-DF2": -1.06}}, "formation_energy_when_neutral_eV": {"from solid In (I4/mmm) and solid Se (P3_121)": {"HSE06": 3.64, "r²SCAN+rVV10": 3.57, "rev-vdW-DF2": 2.99}, "on the two limits": "They are lower bounds, since a guest's own compounds with the host's elements may form first, which can raise them by several eV.", "Ga-rich, with In from solid In (I4/mmm)": {"HSE06": 2.22, "r²SCAN+rVV10": 2.31, "rev-vdW-DF2": 1.94}, "Se-rich, with In from solid In (I4/mmm)": {"HSE06": 3.64, "r²SCAN+rVV10": 3.57, "rev-vdW-DF2": 2.99}}, "charge_with_the_Fermi_level_at_mid_gap": {"HSE06": "0", "screened hybrid": "0", "r²SCAN+rVV10": "0", "rev-vdW-DF2": "0"}, "charges_stable_within_the_gap": {"HSE06": [1, 0, -1], "screened hybrid": [1, 0, -1, -2]}, "charge_transition_levels": [{"transition": "(+2/+1)", "caution": "Some of these results are doubtful; see the notes after them.", "from_the_vacuum_eV": {"HSE06": -7.11, "screened hybrid": -6.97, "r²SCAN+rVV10": -7.02, "rev-vdW-DF2": -7.26, "r²SCAN+rVV10 with spin–orbit coupling": -7.0}, "above_the_valence_band_eV": {"HSE06": -0.8, "screened hybrid": -0.18, "r²SCAN+rVV10": -0.94, "rev-vdW-DF2": -1.24, "r²SCAN+rVV10 with spin–orbit coupling": -0.94}, "below_the_conduction_band_eV": {"HSE06": 3.64, "screened hybrid": 3.91, "r²SCAN+rVV10": 3.53, "rev-vdW-DF2": 3.1, "r²SCAN+rVV10 with spin–orbit coupling": 3.51}, "notes_on_the_results": {"caution": ["In HSE06 and the screened hybrid the perfect sheet's own level for trapped holes is deeper than this one or within 0.2 eV of it, so in this step the defect holds them little better, if at all. At the charge +2 the same atoms were 0.3 eV lower as another defect, in HSE06, which isn't counted."]}}, {"transition": "(+1/0)", "from_the_vacuum_eV": {"HSE06": -5.09, "screened hybrid": -5.25, "r²SCAN+rVV10": -5.2, "rev-vdW-DF2": -5.21, "r²SCAN+rVV10 with spin–orbit coupling": -5.2}, "above_the_valence_band_eV": {"HSE06": 1.22, "screened hybrid": 1.54, "r²SCAN+rVV10": 0.88, "rev-vdW-DF2": 0.8, "r²SCAN+rVV10 with spin–orbit coupling": 0.86}, "below_the_conduction_band_eV": {"HSE06": 1.63, "screened hybrid": 2.19, "r²SCAN+rVV10": 1.71, "rev-vdW-DF2": 1.06, "r²SCAN+rVV10 with spin–orbit coupling": 1.71}}, {"transition": "(0/-1)", "caution": "Some of these results are doubtful; see the notes after them.", "from_the_vacuum_eV": {"HSE06": -4.41, "screened hybrid": -4.46, "r²SCAN+rVV10": -4.42, "rev-vdW-DF2": -4.57, "r²SCAN+rVV10 with spin–orbit coupling": -4.42}, "above_the_valence_band_eV": {"HSE06": 1.91, "screened hybrid": 2.33, "r²SCAN+rVV10": 1.66, "rev-vdW-DF2": 1.44, "r²SCAN+rVV10 with spin–orbit coupling": 1.64}, "below_the_conduction_band_eV": {"HSE06": 0.94, "screened hybrid": 1.41, "r²SCAN+rVV10": 0.93, "rev-vdW-DF2": 0.42, "r²SCAN+rVV10 with spin–orbit coupling": 0.93}, "notes_on_the_results": {"caution": ["At the charge -1, r²SCAN+rVV10 has another shape or spin than HSE06, and rev-vdW-DF2 starts from that."]}}, {"transition": "(-1/-2)", "caution": "Some of these results are doubtful; see the notes after them.", "from_the_vacuum_eV": {"HSE06": -3.1, "screened hybrid": -3.21, "r²SCAN+rVV10": -3.11, "rev-vdW-DF2": -3.33, "r²SCAN+rVV10 with spin–orbit coupling": -3.12}, "above_the_valence_band_eV": {"HSE06": 3.21, "screened hybrid": 3.59, "r²SCAN+rVV10": 2.97, "rev-vdW-DF2": 2.69, "r²SCAN+rVV10 with spin–orbit coupling": 2.94}, "below_the_conduction_band_eV": {"HSE06": -0.36, "screened hybrid": 0.15, "r²SCAN+rVV10": -0.38, "rev-vdW-DF2": -0.82, "r²SCAN+rVV10 with spin–orbit coupling": -0.37}, "notes_on_the_results": {"caution": ["In HSE06 the perfect sheet's own level for trapped electrons is deeper than this one or within 0.2 eV of it, so in this step the defect holds them little better, if at all. At the charge -1, r²SCAN+rVV10 has another shape or spin than HSE06, and rev-vdW-DF2 starts from that."]}}], "agreement_of_the_methods": "HSE06, r²SCAN+rVV10 and rev-vdW-DF2 agree on the sign of the formation energy from the elements, and span 0.65 eV, or 18% of the largest. HSE06, screened hybrid, r²SCAN+rVV10 and rev-vdW-DF2 agree on its charge at mid-gap. From the vacuum, the 4 functionals' (+2/+1) levels span 0.29 eV, or 10% of HSE06's gap. From the vacuum, the 4 functionals' (+1/0) levels span 0.16 eV, or 6% of HSE06's gap. From the vacuum, the 4 functionals' (0/-1) levels span 0.16 eV, or 6% of HSE06's gap. From the vacuum, the 4 functionals' (-1/-2) levels span 0.23 eV, or 8% of HSE06's gap.", "states": [{"charge": 2, "method": "HSE06", "net_spin_μB": 1, "structure": "One In lies 1.49 Å inwards and 0.07 Å sideways from a site of Se, with 3 Ga at 2.70 (×2) and 2.80 Å and 1 Se at 2.91 Å.", "largest_moments_μB": ["In 0.24", "Ga 0.17", "Ga 0.16", "Ga 0.06", "Ga 0.05"], "Bader_charges_e": ["In +0.36"], "one_electron_levels_in_the_gap_eV": {"HSE06": ["0.38: up, filled, 49% on Ga, 31% on Se, 20% on In", "1.06: up, empty, 51% on Ga, 28% on Se, 21% on In", "2.40: up, empty, 55% on Ga, 43% on Se", "2.79 (×2): up, empty, 55% on Ga, 44% on Se", "1.17: down, empty, 51% on Ga, 28% on Se, 21% on In", "1.22: down, empty, 52% on Ga, 27% on Se, 21% on In", "2.44: down, empty, 54% on Ga, 44% on Se", "2.81: down, empty, 54% on Ga, 45% on Se"], "r²SCAN+rVV10 with spin–orbit coupling": ["0.27: filled", "0.67: empty", "0.74: empty", "0.88: empty", "2.05: empty", "2.09: empty", "2.38 (×2): empty", "2.40: empty", "2.44: empty", "2.54: empty"]}, "charge_correction_eV": 2.92, "nearest_atoms": ["In -0.03 -0.02 0.90", "Ga -2.29 1.44 1.14", "Ga 0.10 -2.70 1.14", "Ga 2.38 1.37 1.22", "Se -0.04 -0.02 -2.00", "Ga 2.01 1.16 -1.29", "Ga 0.03 -2.49 -1.33", "Ga -2.15 1.27 -1.33", "Se -1.86 -3.28 2.40", "Se -3.78 0.02 2.40"]}, {"charge": 1, "method": "HSE06", "net_spin_μB": 0, "structure": "One In lies 1.81 Å beyond the sheet's outer plane of atoms, with 2 Se at 3.12 Å and 2 Ga at 3.38 Å. A site of Se is empty, and around it Ga–Ga is 2.93 and 3.61 (×2) Å, against 3.78 Å in the perfect sheet. The sheet bends by 0.1 Å across the cell.", "Bader_charges_e": ["In +0.64"], "one_electron_levels_in_the_gap_eV": {"HSE06": ["0.09: filled, 49% on Ga, 44% on Se, 7% on In", "2.13: empty, 66% on Ga, 31% on Se", "2.33: empty, 56% on Ga, 34% on Se, 9% on In", "2.79: empty, 49% on Ga, 33% on Se, 17% on In"], "r²SCAN+rVV10 with spin–orbit coupling": ["1.65 (×2): empty", "1.82 (×2): empty", "2.38 (×2): empty", "2.46 (×2): empty"]}, "charge_correction_eV": 0.8, "nearest_atoms": ["In -0.63 -0.36 4.06", "Ga 0.53 -1.39 1.05", "Ga -0.94 1.15 1.05", "Ga 2.65 1.53 0.97", "Se -1.22 -2.80 2.21", "Se -3.04 0.34 2.21", "Se -1.15 3.39 2.24", "Se 2.37 -2.69 2.24", "Se 4.34 0.40 2.29", "Se 2.51 3.56 2.29"], "next_states_found": [{"higher_by_eV": {"HSE06": 0.05}, "net_spin_μB": 0, "structure": "One In lies 1.88 Å outwards and 1.39 Å sideways from a site of Se, with 2 Se at 3.13 Å and 1 Ga at 3.15 Å. From it, that site's other neighbours are 2 Ga at 4.26 and 4.29 Å. Around a taken site of Se, Ga–Ga has closed from 3.78 to 3.15 Å and Ga–Ga has closed from 3.78 to 3.17 Å. The sheet bends by 0.2 Å across the cell."}, {"higher_by_eV": {"HSE06": 0.55}, "net_spin_μB": 2, "structure": "One In lies 0.93 Å inwards from a site of Se, with 3 Ga at 2.66 Å."}]}, {"charge": 0, "method": "HSE06", "net_spin_μB": 1, "structure": "One In lies 1.34 Å outwards and 0.33 Å sideways from a site of Se, with 3 Ga at 3.07 and 3.25 (×2) Å. Of the host's atoms, these have drawn together: Ga–Ga from 3.78 to 2.80 Å.", "largest_moments_μB": ["Ga 0.28", "In 0.20", "Ga 0.06"], "Bader_charges_e": ["In +0.45"], "one_electron_levels_in_the_gap_eV": {"HSE06": ["0.00: up, filled, 65% on Se, 35% on Ga", "0.21: up, filled, 47% on Ga, 35% on Se, 18% on In", "1.01: up, filled, 52% on Ga, 33% on Se, 15% on In", "2.32: up, empty, 49% on Ga, 33% on Se, 19% on In", "0.01: down, filled, 65% on Se, 35% on Ga", "0.34: down, filled, 49% on Ga, 33% on Se, 17% on In", "1.93: down, empty, 53% on Ga, 29% on Se, 18% on In", "2.38: down, empty, 49% on Ga, 33% on Se, 18% on In"], "r²SCAN+rVV10 with spin–orbit coupling": ["0.14: filled", "0.23: filled", "0.87: filled", "1.54: empty", "1.93: empty", "1.97: empty", "2.47: empty", "2.50: empty"]}, "nearest_atoms": ["In -0.14 0.09 3.63", "Ga 1.81 0.56 1.08", "Ga 0.40 -1.86 1.08", "Ga -1.70 0.97 1.13", "Se 1.88 2.87 2.25", "Se -1.56 -3.08 2.26", "Se -1.80 3.16 2.31", "Se 2.05 -3.31 2.30", "Se 3.88 -0.14 2.30", "Se -3.65 -0.04 2.30"], "next_states_found": [{"higher_by_eV": {"HSE06": 0.12}, "net_spin_μB": 1, "structure": "One Ga lies 0.13 Å inwards and 0.98 Å sideways from a site of Ga, with 3 Ga at 2.46 and 2.74 (×2) Å, 2 Se at 2.81 and 2.89 Å and 1 In at 3.08 Å. One In lies 1.78 Å beyond the sheet's outer plane of atoms, with 2 Se at 3.01 and 3.08 Å and 1 Ga at 3.08 Å. A site of Se is empty, and around it Ga–Ga is 3.66 Å, against 3.78 Å in the perfect sheet. Those two sites are 2.46 Å apart."}, {"higher_by_eV": {"HSE06": 0.13}, "net_spin_μB": 1, "structure": "One In lies 0.55 Å inwards and 0.06 Å sideways from a site of Se, with 3 Ga at 2.54 (×2) and 2.67 Å."}]}, {"charge": -1, "method": "HSE06", "net_spin_μB": 0, "structure": "One Ga lies 0.16 Å inwards and 1.28 Å sideways from a site of Ga, with 3 Ga at 2.46, 2.49 and 2.62 Å, 1 Se at 2.74 Å and 1 In at 3.01 Å. From it, that site's other neighbours are 1 Se at 3.82 Å. One In lies 1.48 Å outwards and 1.34 Å sideways from a site of Se, with 1 Se at 2.90 Å and 1 Ga at 3.01 Å. From it, that site's other neighbours are 2 Ga at 3.37 and 4.44 Å. Those two sites are 2.46 Å apart. The sheet bends by 0.2 Å across the cell.", "Bader_charges_e": ["Ga +0.14", "In +0.52"], "one_electron_levels_in_the_gap_eV": {"HSE06": ["0.03: filled, 65% on Se, 35% on Ga", "0.12: filled, 65% on Se, 35% on Ga", "0.30: filled, 49% on Ga, 39% on Se, 12% on In", "1.04: filled, 62% on Ga, 31% on Se, 6% on In", "2.65: empty, 50% on Ga, 32% on Se, 18% on In"], "r²SCAN+rVV10 with spin–orbit coupling": ["0.06 (×2): filled", "0.11 (×2): filled", "0.34 (×2): filled", "1.07 (×2): filled", "2.10 (×2): empty"]}, "charge_correction_eV": 0.7, "nearest_atoms": ["Ga 0.41 0.12 1.02", "In -0.60 -0.08 3.84", "Se 1.80 -1.88 2.28", "Ga -1.65 1.73 1.20", "Ga 0.14 -0.86 -1.22", "Ga 2.08 1.97 0.96", "Se -2.04 -2.30 2.66", "Se -1.70 4.10 2.26", "Ga 1.89 -4.18 1.29", "Se -3.72 1.03 2.40", "Se 1.98 4.15 2.22", "Ga 3.85 -1.04 1.20", "Ga 2.12 2.27 -1.48", "Ga -1.71 2.12 -1.28", "Ga -1.83 -4.33 1.37", "Se 0.15 1.19 -2.63", "Ga -3.72 -1.20 1.35"], "next_states_found": [{"higher_by_eV": {"HSE06": 0.0}, "net_spin_μB": 0, "structure": "One In lies 1.28 Å outwards and 0.41 Å sideways from a site of Se, with 3 Ga at 3.02 and 3.05 (×2) Å. Of the host's atoms, these have drawn together: Ga–Ga from 3.78 to 2.73 Å (×2)."}, {"higher_by_eV": {"HSE06": 0.03}, "net_spin_μB": 0, "structure": "One In lies 1.28 Å outwards and 0.17 Å sideways from a site of Se, with 3 Ga at 2.85 and 3.13 (×2) Å. Of the host's atoms, these have drawn together: Ga–Ga from 3.78 to 2.69 Å."}]}, {"charge": -2, "method": "HSE06", "net_spin_μB": 1, "structure": "One In lies 1.19 Å outwards and 0.14 Å sideways from a site of Se, with 3 Ga at 2.85 (×2) and 2.88 Å. Around a taken site of Se, Ga–Ga has closed from 3.78 to 2.91 Å and Ga–Ga has closed from 3.78 to 2.92 Å.", "largest_moments_μB": ["In 0.21", "Ga 0.16", "Ga 0.08", "Ga 0.08"], "Bader_charges_e": ["In +0.20"], "one_electron_levels_in_the_gap_eV": {"HSE06": ["0.03 (×2): up, filled, 62% on Se, 36% on Ga", "0.15: up, filled, 65% on Se, 35% on Ga", "0.22: up, filled, 65% on Se, 35% on Ga", "0.82: up, filled, 42% on Ga, 31% on In, 27% on Se", "1.35: up, filled, 53% on Ga, 33% on Se, 14% on In", "1.72: up, filled, 49% on Ga, 32% on Se, 18% on In", "0.05: down, filled, 62% on Se, 35% on Ga", "0.16: down, filled, 65% on Se, 35% on Ga", "0.25: down, filled, 64% on Se, 36% on Ga", "0.95: down, filled, 43% on Ga, 31% on In, 26% on Se", "1.46: down, filled, 53% on Ga, 33% on Se, 14% on In", "2.48: down, empty, 52% on Ga, 33% on Se, 15% on In"], "r²SCAN+rVV10 with spin–orbit coupling": ["0.05 (×2): filled", "0.16 (×2): filled", "0.23 (×2): filled", "0.74: filled", "0.85: filled", "1.29: filled", "1.37: filled", "1.59: filled", "2.14: empty"]}, "charge_correction_eV": 2.94, "nearest_atoms": ["In -0.06 -0.03 3.64", "Ga 1.46 0.84 1.36", "Ga 0.25 -1.81 1.42", "Ga -1.45 1.12 1.43", "Se 1.90 3.26 2.39", "Se 3.77 0.01 2.39", "Se -1.76 -3.20 2.37", "Se -3.66 0.07 2.38"], "next_states_found": [{"higher_by_eV": {"HSE06": 0.13}, "net_spin_μB": 1, "structure": "One In lies 0.51 Å outwards from a site of Se, with 3 Ga at 2.59 Å. The sheet bends by 0.2 Å across the cell."}]}], "lowest_neutral_shapes_of_the_search": [{"method": "r²SCAN+rVV10, roughly, in the small cell", "above_the_lowest_eV": 0.0, "net_spin_μB": 1, "structure": "One In lies 1.29 Å outwards and 0.31 Å sideways from a site of Se, with 3 Ga at 3.02, 3.15 and 3.23 Å. Around a taken site of Se, Ga–Ga has closed from 3.75 to 2.82 Å."}, {"method": "r²SCAN+rVV10, roughly, in the small cell", "above_the_lowest_eV": 0.11, "net_spin_μB": 1, "structure": "One In lies 0.59 Å inwards from a site of Se, with 3 Ga at 2.52 (×2) and 2.62 Å."}], "run_times": ["r²SCAN+rVV10 single point in our DFT code (48 atoms): 17 s on 4 vCPUs (AMD EPYC).", "r²SCAN+rVV10 rough relaxations of the search, up to eight in turn, in our DFT code, 22 runs (48 atoms): 71 to 2,602 s each on 4 vCPUs (AMD EPYC 9755).", "relaxations with a learned potential, and not DFT (48 atoms): 4 s on one shared H100.", "r²SCAN+rVV10 single point in our DFT code, 7 runs (144 atoms): 64 to 360 s each on 16 vCPUs (AMD EPYC, AMD EPYC 9755, Intel Xeon 6975P-C).", "r²SCAN+rVV10 relaxation in our DFT code, 15 runs (144 atoms): 200 to 1,275 s each on 16 vCPUs (AMD EPYC 9755, Intel Xeon Platinum 8488C).", "HSE06 single point in our DFT code (144 atoms): 14 s on one H200.", "HSE06 relaxation in our DFT code, 19 runs (144 atoms): 16 to 46 s each on one H100.", "HSE06 search for a lower electronic state in our DFT code, 7 runs (144 atoms): 44 to 60 s each on one H100.", "r²SCAN+rVV10 search for a lower electronic state in our DFT code, 6 runs (144 atoms): 453 to 859 s each on 16 vCPUs (AMD EPYC 9755).", "screened hybrid single point in our DFT code (144 atoms): 48 s on one H200.", "screened hybrid single point with a search for a lower electronic state in our DFT code, 5 runs (144 atoms): 65 to 155 s each on one H100.", "rev-vdW-DF2 single point in our DFT code (144 atoms): 47 s on 16 vCPUs (AMD EPYC).", "rev-vdW-DF2 relaxation with a search for a lower electronic state in our DFT code, 5 runs (144 atoms): 214 to 661 s each on 16 vCPUs (AMD EPYC 9755).", "r²SCAN+rVV10 spin–orbit single point in our DFT code (144 atoms): 16 s on one H200.", "r²SCAN+rVV10 spin–orbit single point with a search for a lower electronic state in our DFT code, 5 runs (144 atoms): 17 to 50 s each on one H100."]}